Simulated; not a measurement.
{"material": "Pt₃In on AlP(001)", "family": "metallic compounds on III–V and II–VI semiconductors", "design": {"semiconductor": "AlP", "face": "(001)", "contact": "Pt3In"}, "name": "Pt₃In on AlP(001)", "semiconductor": "AlP", "semiconductor_face": "(001)", "contact": "Pt3In", "contact_structure": "relaxed from COD 9009698", "contact_space_group": "Pm-3m", "spin": "none, so any magnetic order is left out", "terminating_element": null, "segregated_element": null, "method": "Periodic cells of alternating semiconductor and contact, each with two interfaces and its own orientation of the contact, which takes the strain. The learned potential PET-MAD chose each cell's endings and arrangement. Our DFT code then relaxed all but the semiconductor's middle in r²SCAN (PAW, 480 eV). A barrier joins r²SCAN's Fermi level to the bulk's HSE06 band edges through the electrostatic potential in that middle, with spin–orbit coupling in the valence edge. It and the interface energy are means of the cell's two interfaces. The interface energy is against the bulk semiconductor and the strained contact, whose strain energy is the learned potential's, at the chemical potentials given, which are in the middle of any range that is left free, and against the pure element for any added atoms. That with no reservoir has each cell at the potentials that favour it least, of those that the two crystals allow. A relaxation has settled once its forces are under 0.12 eV/Å and the next step promises under 0.03 eV, or once they are under 0.35 eV/Å and two steps have gained under 0.03 eV.", "check_against_measurements": {"summary": "This method failed its comparison with measurements on such contacts. Against 47 published barriers of cleanly laid contacts on III–V crystals, nearly all pure metals and two on an antimony-covered face, it was 0.30 eV off (root mean square), and 0.19 eV too low on average. The difference between two contacts on one crystal was 0.22 eV off, which is worse than the 0.17 eV of predicting none, though the difference between two semiconductors under one metal did beat that. These compounds, the ordered alloys and interface energies are unchecked. So these values are this method's, and aren't known to be a real contact's.", "properties": {}}, "notes": ["every interface is clean and at 0 K; the search lets the outer 3 to 4 Å of each crystal mix, which for a reactive metal can take up most or all of the contact, as that may be only 11 Å thick", "the search is short and can miss the lowest arrangement, and the barriers have no image lowering or band bending", "the k-mesh is shifted to leave out the zone's centre, so states at a band's very edge aren't sampled; a negative barrier means that the Fermi level lies in the band, and its size is rough", "VASP supplied the band edges' small steps from the k-mesh to the true extrema, and the spin–orbit shift"], "caution": "Some of these results are doubtful; see the notes after them.", "electron_barrier_eV": 0.72, "hole_barrier_eV": 1.54, "hse06_band_gap_eV": 2.26, "interface_energy_J_per_m2": 0.08, "interface_energy_with_no_reservoir_J_per_m2": 0.93, "values_are": "means over the cells", "cells_without_a_result": 0, "barrier_standard_error_eV": 0.11, "barrier_standard_error_is": "from the difference between a cell's two interfaces", "chemical_potentials_against_the_elements_eV": {"Al": -0.75, "P": -0.75, "Pt": -0.29, "In": -0.87}, "cells": [{"contact_face": "(100)", "contact_strains_percent": [-3.6, -3.6], "area_angstrom2": 59.9, "formula": "Al40In12P32Pt44", "electron_barrier_eV": 0.52, "hole_barrier_eV": 1.74, "interface_energy_J_per_m2": -0.16, "rough_electron_barriers_at_the_semiconductors_upper_and_lower_faces_from_the_field_in_its_middle_eV": [0.34, 0.7], "k_mesh": [4, 4, 1], "largest_force_eV_per_angstrom": 0.045, "relaxation_settled": true, "thickest_mixed_layer_angstrom": 0.0, "contact_atoms": 56, "contact_atoms_over_3.6_angstrom_from_the_semiconductors": 40, "structure_from_the_learned_potential": {"lattice_angstrom": [[7.738, 0.0, 0.0], [0.0, 7.738, 0.0], [3.853, -0.008, 38.72]], "species": ["Pt", "Pt", "Pt", "Pt", "In", "In", "In", "In", "Pt", "Pt", "Pt", "Pt", "Pt", "Pt", "Pt", "Pt", "Al", "Al", "Al", "Al", "Al", "Al", "P", "P", "P", "P", "Al", "Al", "Al", "Al", "P", "P", "P", "P", "Al", "Al", "Al", "Al", "P", "P", "P", "P", "Al", "Al", "Al", "Al", "P", "P", "P", "P", "Al", "Al", "Al", "Al", "P", "P", "P", "P", "Al", "Al", "Al", "Al", "P", "P", "P", "P", "Al", "Al", "Al", "Al", "P", "P", "P", "P", "Al", "Al", "Al", "Al", "P", "P", "P", "P", "Al", "Al", "Al", "Al", "Al", "Al", "Pt", "Pt", "Pt", "Pt", "Pt", "Pt", "Pt", "Pt", "In", "In", "In", "In", "Pt", "Pt", "Pt", "Pt", "Pt", "Pt", "Pt", "Pt", "Pt", "Pt", "Pt", "Pt", "In", "In", "In", "In", "Pt", "Pt", "Pt", "Pt", "Pt", "Pt", "Pt", "Pt", "Pt", "Pt", "Pt", "Pt"], "cartesian_positions_angstrom": [[3.879, 0.019, -15.905], [0.012, 0.019, -15.905], [0.009, 3.864, -15.904], [3.881, 3.864, -15.904], [5.815, 1.94, -15.865], [1.946, 1.943, -15.865], [5.815, 5.813, -15.85], [1.946, 5.811, -15.85], [3.878, 5.81, -13.838], [0.009, 5.81, -13.838], [0.01, 1.938, -13.797], [3.88, 1.938, -13.797], [5.812, 3.908, -13.491], [1.943, 3.908, -13.49], [1.943, 7.706, -13.486], [5.812, 7.706, -13.486], [5.814, 1.94, -12.088], [1.945, 1.94, -12.088], [3.878, 4.126, -11.937], [0.008, 4.126, -11.937], [3.878, 7.491, -11.931], [0.009, 7.491, -11.931], [3.868, 1.934, -10.361], [-0.002, 1.934, -10.361], [0.003, 5.804, -10.236], [3.873, 5.804, -10.237], [5.807, 5.806, -8.91], [1.938, 5.806, -8.91], [1.934, 1.936, -8.856], [5.804, 1.936, -8.856], [1.935, 7.733, -7.53], [5.804, 7.733, -7.529], [1.935, 3.878, -7.529], [5.805, 3.878, -7.529], [3.87, 3.866, -6.147], [3.869, 0.004, -6.147], [0.001, 3.866, -6.147], [0.0, 0.004, -6.147], [3.869, 5.804, -4.788], [3.869, 1.935, -4.788], [0.0, 5.804, -4.788], [0.0, 1.935, -4.788], [5.804, 1.935, -3.42], [5.804, 5.804, -3.42], [1.935, 1.935, -3.42], [1.935, 5.804, -3.42], [5.804, 3.869, -2.052], [5.804, 0.0, -2.052], [1.935, 3.869, -2.052], [1.935, 0.0, -2.052], [0.0, 0.0, -0.684], [0.0, 3.869, -0.684], [3.869, 0.0, -0.684], [3.869, 3.869, -0.684], [0.0, 1.935, 0.684], [0.0, 5.804, 0.684], [3.869, 1.935, 0.684], [3.869, 5.804, 0.684], [1.935, 5.804, 2.052], [1.935, 1.935, 2.052], [5.804, 5.804, 2.052], [5.804, 1.935, 2.052], [1.935, 0.0, 3.42], [1.935, 3.869, 3.42], [5.804, 0.0, 3.42], [5.804, 3.869, 3.42], [3.869, 3.869, 4.788], [3.869, 0.0, 4.788], [7.738, 3.869, 4.788], [7.738, 0.0, 4.788], [3.866, 5.803, 6.195], [3.872, 1.934, 6.152], [7.735, 5.803, 6.195], [7.741, 1.934, 6.152], [5.807, 1.934, 7.488], [1.938, 1.934, 7.488], [1.931, 5.803, 7.548], [5.8, 5.803, 7.548], [5.8, 3.848, 8.944], [1.931, 3.848, 8.944], [5.802, 0.017, 8.944], [1.933, 0.017, 8.944], [7.732, 4.088, 10.563], [7.734, 7.523, 10.562], [3.864, 7.523, 10.562], [3.863, 4.088, 10.563], [5.795, 1.935, 10.585], [1.926, 1.935, 10.585], [7.73, 1.938, 11.998], [3.86, 1.938, 11.998], [3.861, 5.806, 12.264], [7.73, 5.806, 12.264], [5.796, 3.878, 12.363], [1.927, 3.878, 12.363], [5.796, 7.735, 12.365], [1.927, 7.735, 12.365], [5.797, 1.935, 14.418], [1.926, 1.935, 14.418], [5.796, 5.805, 14.444], [1.928, 5.805, 14.444], [3.861, 3.848, 14.482], [7.731, 3.85, 14.482], [3.862, 0.022, 14.484], [7.731, 0.02, 14.484], [1.928, 7.74, 16.554], [1.928, 3.865, 16.553], [5.797, 7.74, 16.554], [5.797, 3.865, 16.553], [3.862, 5.802, 16.554], [3.862, 1.934, 16.569], [7.732, 5.802, 16.555], [7.731, 1.934, 16.569], [1.928, 5.804, 18.646], [1.928, 1.935, 18.648], [5.798, 5.804, 18.646], [5.798, 1.935, 18.648], [3.862, 7.734, 18.65], [3.862, 3.873, 18.649], [7.732, 7.735, 18.65], [7.732, 3.873, 18.649], [1.93, 7.735, 20.732], [1.93, 3.87, 20.731], [5.799, 7.735, 20.732], [5.799, 3.87, 20.732], [3.864, 5.802, 20.756], [3.864, 1.934, 20.736], [7.733, 5.802, 20.756], [7.733, 1.934, 20.736]]}, "structure_relaxed_in_r2scan": {"lattice_angstrom": [[7.738, 0.0, 0.0], [0.0, 7.738, 0.0], [3.856, -0.005, 38.796]], "species": ["Pt", "Pt", "Pt", "Pt", "In", "In", "In", "In", "Pt", "Pt", "Pt", "Pt", "Pt", "Pt", "Pt", "Pt", "Al", "Al", "Al", "Al", "Al", "Al", "P", "P", "P", "P", "Al", "Al", "Al", "Al", "P", "P", "P", "P", "Al", "Al", "Al", "Al", "P", "P", "P", "P", "Al", "Al", "Al", "Al", "P", "P", "P", "P", "Al", "Al", "Al", "Al", "P", "P", "P", "P", "Al", "Al", "Al", "Al", "P", "P", "P", "P", "Al", "Al", "Al", "Al", "P", "P", "P", "P", "Al", "Al", "Al", "Al", "P", "P", "P", "P", "Al", "Al", "Al", "Al", "Al", "Al", "Pt", "Pt", "Pt", "Pt", "Pt", "Pt", "Pt", "Pt", "In", "In", "In", "In", "Pt", "Pt", "Pt", "Pt", "Pt", "Pt", "Pt", "Pt", "Pt", "Pt", "Pt", "Pt", "In", "In", "In", "In", "Pt", "Pt", "Pt", "Pt", "Pt", "Pt", "Pt", "Pt", "Pt", "Pt", "Pt", "Pt"], "cartesian_positions_angstrom": [[3.874, 0.02, -15.954], [0.006, 0.02, -15.954], [0.004, 3.861, -15.953], [3.876, 3.861, -15.953], [5.809, 1.939, -15.902], [1.94, 1.941, -15.902], [5.809, 5.811, -15.869], [1.94, 5.809, -15.869], [3.874, 5.809, -13.879], [0.004, 5.809, -13.879], [0.004, 1.938, -13.879], [3.874, 1.938, -13.879], [5.808, 3.916, -13.491], [1.938, 3.916, -13.49], [1.938, 7.7, -13.489], [5.808, 7.7, -13.488], [5.809, 1.94, -12.134], [1.939, 1.939, -12.134], [3.873, 4.148, -11.96], [0.004, 4.148, -11.96], [3.873, 7.468, -11.957], [0.004, 7.468, -11.957], [3.872, 1.937, -10.357], [0.003, 1.937, -10.357], [0.001, 5.806, -10.239], [3.87, 5.806, -10.239], [5.805, 5.805, -8.92], [1.936, 5.805, -8.92], [1.936, 1.936, -8.857], [5.805, 1.936, -8.857], [1.935, 7.732, -7.524], [5.804, 7.732, -7.524], [1.936, 3.878, -7.524], [5.805, 3.878, -7.524], [3.87, 3.866, -6.161], [3.87, 0.003, -6.161], [0.001, 3.866, -6.161], [0.0, 0.003, -6.161], [3.869, 5.804, -4.788], [3.869, 1.935, -4.788], [0.0, 5.804, -4.788], [0.0, 1.935, -4.788], [5.804, 1.935, -3.42], [5.804, 5.804, -3.42], [1.935, 1.935, -3.42], [1.935, 5.804, -3.42], [5.804, 3.869, -2.052], [5.804, 0.0, -2.052], [1.935, 3.869, -2.052], [1.935, 0.0, -2.052], [0.0, 0.0, -0.684], [0.0, 3.869, -0.684], [3.869, 0.0, -0.684], [3.869, 3.869, -0.684], [0.0, 1.935, 0.684], [0.0, 5.804, 0.684], [3.869, 1.935, 0.684], [3.869, 5.804, 0.684], [1.935, 5.804, 2.052], [1.935, 1.935, 2.052], [5.804, 5.804, 2.052], [5.804, 1.935, 2.052], [1.935, 0.0, 3.42], [1.935, 3.869, 3.42], [5.804, 0.0, 3.42], [5.804, 3.869, 3.42], [3.869, 3.869, 4.788], [3.869, 0.0, 4.788], [7.738, 3.869, 4.788], [7.738, 0.0, 4.788], [3.867, 5.804, 6.175], [3.868, 1.935, 6.14], [7.736, 5.804, 6.175], [7.737, 1.935, 6.14], [5.802, 1.936, 7.49], [1.933, 1.936, 7.49], [1.932, 5.805, 7.537], [5.801, 5.805, 7.537], [5.798, 3.858, 8.936], [1.929, 3.858, 8.936], [5.798, 0.014, 8.936], [1.929, 0.014, 8.936], [7.731, 4.081, 10.568], [7.731, 7.53, 10.568], [3.862, 7.53, 10.568], [3.862, 4.081, 10.568], [5.796, 1.936, 10.607], [1.926, 1.936, 10.607], [7.73, 1.936, 11.995], [3.861, 1.936, 11.995], [3.86, 5.806, 12.255], [7.73, 5.806, 12.255], [5.795, 3.878, 12.391], [1.926, 3.878, 12.391], [5.795, 7.733, 12.392], [1.926, 7.733, 12.392], [5.796, 1.936, 14.432], [1.926, 1.936, 14.432], [5.795, 5.805, 14.469], [1.926, 5.805, 14.469], [3.86, 3.854, 14.477], [7.73, 3.855, 14.477], [3.861, 0.017, 14.477], [7.73, 0.016, 14.477], [1.926, 7.742, 16.564], [1.926, 3.868, 16.564], [5.795, 7.742, 16.564], [5.795, 3.868, 16.564], [3.861, 5.805, 16.577], [3.861, 1.936, 16.572], [7.73, 5.805, 16.577], [7.73, 1.936, 16.572], [1.926, 5.804, 18.677], [1.926, 1.936, 18.666], [5.795, 5.805, 18.677], [5.795, 1.936, 18.666], [3.86, 7.732, 18.664], [3.861, 3.877, 18.664], [7.73, 7.732, 18.664], [7.73, 3.877, 18.664], [1.926, 7.737, 20.759], [1.926, 3.872, 20.759], [5.795, 7.737, 20.758], [5.795, 3.872, 20.759], [3.861, 5.804, 20.791], [3.861, 1.936, 20.749], [7.73, 5.804, 20.791], [7.73, 1.936, 20.749]]}}, {"contact_face": "(110)", "contact_strains_percent": [2.2, -3.6], "area_angstrom2": 89.8, "formula": "Al55In15P48Pt54", "electron_barrier_eV": 0.8, "hole_barrier_eV": 1.45, "interface_energy_J_per_m2": 0.07, "rough_electron_barriers_at_the_semiconductors_upper_and_lower_faces_from_the_field_in_its_middle_eV": [0.56, 1.05], "k_mesh": [4, 2, 1], "largest_force_eV_per_angstrom": 0.083, "relaxation_settled": true, "thickest_mixed_layer_angstrom": 2.7, "contact_atoms": 69, "contact_atoms_over_3.6_angstrom_from_the_semiconductors": 34, "structure_from_the_learned_potential": {"lattice_angstrom": [[7.738, 0.0, 0.0], [0.0, 11.608, 0.0], [2.219, 5.331, 35.457]], "species": ["Pt", "Pt", "Pt", "Pt", "Pt", "Pt", "Pt", "Pt", "Al", "In", "In", "In", "Pt", "Pt", "Pt", "Pt", "Al", "Pt", "Al", "Al", "Al", "Al", "Pt", "Pt", "Al", "Pt", "P", "P", "P", "P", "P", "P", "Al", "Al", "Al", "Al", "Al", "Al", "P", "P", "P", "P", "P", "P", "Al", "Al", "Al", "Al", "Al", "Al", "P", "P", "P", "P", "P", "P", "Al", "Al", "Al", "Al", "Al", "Al", "P", "P", "P", "P", "P", "P", "Al", "Al", "Al", "Al", "Al", "Al", "P", "P", "P", "P", "P", "P", "Al", "Al", "Al", "Al", "Al", "Al", "P", "P", "P", "P", "P", "P", "Al", "Al", "Al", "Al", "Al", "Al", "P", "P", "P", "P", "P", "P", "Al", "Al", "Al", "Al", "Al", "Al", "P", "P", "P", "P", "P", "P", "Pt", "Pt", "Al", "Al", "Al", "Al", "Al", "Al", "Pt", "Pt", "Pt", "Pt", "Pt", "Pt", "Pt", "Pt", "Pt", "Pt", "Pt", "Pt", "In", "In", "In", "In", "Pt", "Pt", "Pt", "Pt", "Pt", "Pt", "Pt", "Pt", "Pt", "Pt", "Pt", "Pt", "In", "In", "In", "In", "Pt", "Pt", "Pt", "Pt", "Pt", "Pt", "Pt", "Pt", "Pt", "Pt", "Pt", "Pt", "In", "In", "In", "In"], "cartesian_positions_angstrom": [[7.449, 1.889, -15.228], [7.379, 7.702, -15.204], [7.417, 4.782, -15.199], [7.49, 10.623, -15.124], [3.585, 7.666, -15.081], [3.618, 1.974, -15.034], [3.639, 4.814, -15.03], [3.595, 10.538, -14.974], [5.587, 3.36, -14.106], [1.538, 9.128, -13.785], [5.632, 9.106, -13.708], [1.682, 3.528, -13.682], [5.634, 0.274, -13.478], [1.709, 0.449, -13.443], [5.774, 6.103, -13.406], [0.936, 6.248, -13.28], [3.298, 6.251, -12.907], [7.358, 2.287, -12.59], [3.866, 1.738, -12.558], [3.63, 10.822, -12.389], [7.146, 4.585, -11.915], [7.582, 11.5, -11.85], [4.534, 4.12, -11.823], [4.664, 7.788, -11.52], [7.168, 7.394, -11.531], [1.858, 8.129, -11.365], [0.019, 9.594, -10.446], [3.808, 9.642, -10.356], [7.67, 1.804, -10.306], [3.877, 2.34, -10.311], [4.024, 5.844, -10.244], [0.012, 5.716, -9.986], [1.895, 2.042, -9.035], [5.815, 9.601, -8.987], [5.78, 1.942, -8.95], [1.886, 9.66, -8.938], [2.058, 5.799, -8.874], [5.813, 5.76, -8.714], [1.946, 0.058, -7.634], [5.79, 11.574, -7.609], [1.945, 7.759, -7.523], [1.942, 3.868, -7.507], [5.798, 7.766, -7.488], [5.793, 3.793, -7.449], [3.863, -0.005, -6.198], [3.857, 3.853, -6.131], [3.862, 7.754, -6.136], [0.003, 0.006, -6.212], [0.009, 3.868, -6.141], [0.01, 7.743, -6.146], [3.869, 1.935, -4.788], [3.869, 5.804, -4.788], [3.869, 9.673, -4.788], [0.0, 1.935, -4.788], [0.0, 5.804, -4.788], [0.0, 9.673, -4.788], [5.804, 9.673, -3.42], [5.804, 1.935, -3.42], [5.804, 5.804, -3.42], [1.935, 9.673, -3.42], [1.935, 1.935, -3.42], [1.935, 5.804, -3.42], [5.804, 11.608, -2.052], [5.804, 3.869, -2.052], [5.804, 7.738, -2.052], [1.935, 11.608, -2.052], [1.935, 3.869, -2.052], [1.935, 7.738, -2.052], [0.0, 7.738, -0.684], [0.0, 0.0, -0.684], [0.0, 3.869, -0.684], [3.869, 7.738, -0.684], [3.869, 0.0, -0.684], [3.869, 3.869, -0.684], [0.0, 9.673, 0.684], [0.0, 1.935, 0.684], [0.0, 5.804, 0.684], [3.869, 9.673, 0.684], [3.869, 1.935, 0.684], [3.869, 5.804, 0.684], [1.935, 5.804, 2.052], [1.935, 9.673, 2.052], [1.935, 1.935, 2.052], [5.804, 5.804, 2.052], [5.804, 9.673, 2.052], [5.804, 1.935, 2.052], [1.935, 7.738, 3.42], [1.935, 11.608, 3.42], [1.935, 3.869, 3.42], [5.804, 7.738, 3.42], [5.804, 11.608, 3.42], [5.804, 3.869, 3.42], [3.869, 3.869, 4.788], [3.869, 7.738, 4.788], [3.869, 0.0, 4.788], [7.738, 3.869, 4.788], [7.738, 7.738, 4.788], [7.738, 0.0, 4.788], [3.873, 5.803, 6.145], [3.949, 9.645, 6.185], [3.783, 1.963, 6.185], [7.742, 5.803, 6.144], [7.818, 9.645, 6.185], [7.653, 1.963, 6.185], [1.939, 5.802, 7.505], [5.808, 5.803, 7.505], [1.832, 1.975, 7.57], [5.701, 1.976, 7.57], [5.901, 9.635, 7.571], [2.032, 9.635, 7.571], [1.939, 0.0, 8.861], [5.808, 0.001, 8.861], [6.264, 7.614, 9.001], [2.393, 7.613, 9.002], [1.465, 3.995, 9.006], [5.333, 3.996, 9.005], [3.873, 11.606, 10.181], [0.003, 11.606, 10.181], [3.863, 5.799, 10.216], [-0.006, 5.8, 10.218], [7.698, 8.973, 10.571], [3.829, 8.972, 10.571], [3.922, 2.621, 10.582], [0.054, 2.621, 10.582], [1.696, 7.289, 11.289], [5.565, 7.288, 11.286], [2.178, 4.301, 11.292], [6.048, 4.3, 11.29], [5.782, 10.164, 11.68], [1.914, 10.165, 11.679], [5.834, 1.422, 11.686], [1.964, 1.421, 11.687], [7.696, 8.65, 13.061], [3.828, 8.649, 13.06], [3.918, 2.936, 13.068], [0.049, 2.936, 13.067], [0.005, 5.791, 13.138], [3.874, 5.788, 13.133], [0.004, 11.595, 13.203], [3.876, 11.6, 13.205], [5.785, 7.237, 14.489], [1.923, 7.239, 14.491], [5.827, 4.34, 14.498], [1.955, 4.34, 14.5], [1.942, 10.114, 14.567], [5.801, 10.112, 14.574], [5.813, 1.468, 14.575], [1.938, 1.467, 14.574], [3.875, 11.599, 16.021], [3.876, 5.787, 15.972], [0.003, 11.59, 16.013], [0.002, 5.793, 15.983], [3.871, 8.674, 15.997], [3.875, 2.909, 16.0], [0.002, 8.669, 15.974], [0.013, 2.916, 16.006], [5.796, 7.224, 17.424], [5.809, 1.449, 17.433], [1.961, 7.211, 17.412], [1.931, 1.446, 17.426], [5.802, 10.14, 17.444], [5.797, 4.354, 17.431], [1.949, 10.132, 17.416], [1.949, 4.359, 17.429], [3.898, 8.701, 18.895], [3.89, 2.879, 18.881], [-0.008, 8.67, 18.816], [-0.026, 2.933, 18.88], [3.925, 5.774, 18.928], [3.889, 11.594, 18.918], [-0.036, 5.772, 18.913], [-0.028, 11.592, 18.87]]}, "structure_relaxed_in_r2scan": {"lattice_angstrom": [[7.738, 0.0, 0.0], [0.0, 11.608, 0.0], [2.203, 5.334, 35.446]], "species": ["Pt", "Pt", "Pt", "Pt", "Pt", "Pt", "Pt", "Pt", "Al", "In", "In", "In", "Pt", "Pt", "Pt", "Pt", "Al", "Pt", "Al", "Al", "Al", "Al", "Pt", "Pt", "Al", "Pt", "P", "P", "P", "P", "P", "P", "Al", "Al", "Al", "Al", "Al", "Al", "P", "P", "P", "P", "P", "P", "Al", "Al", "Al", "Al", "Al", "Al", "P", "P", "P", "P", "P", "P", "Al", "Al", "Al", "Al", "Al", "Al", "P", "P", "P", "P", "P", "P", "Al", "Al", "Al", "Al", "Al", "Al", "P", "P", "P", "P", "P", "P", "Al", "Al", "Al", "Al", "Al", "Al", "P", "P", "P", "P", "P", "P", "Al", "Al", "Al", "Al", "Al", "Al", "P", "P", "P", "P", "P", "P", "Al", "Al", "Al", "Al", "Al", "Al", "P", "P", "P", "P", "P", "P", "Pt", "Pt", "Al", "Al", "Al", "Al", "Al", "Al", "Pt", "Pt", "Pt", "Pt", "Pt", "Pt", "Pt", "Pt", "Pt", "Pt", "Pt", "Pt", "In", "In", "In", "In", "Pt", "Pt", "Pt", "Pt", "Pt", "Pt", "Pt", "Pt", "Pt", "Pt", "Pt", "Pt", "In", "In", "In", "In", "Pt", "Pt", "Pt", "Pt", "Pt", "Pt", "Pt", "Pt", "Pt", "Pt", "Pt", "Pt", "In", "In", "In", "In"], "cartesian_positions_angstrom": [[7.45, 1.896, -15.217], [7.39, 7.713, -15.181], [7.43, 4.785, -15.202], [7.503, 10.638, -15.091], [3.586, 7.671, -15.091], [3.652, 2.011, -15.054], [3.673, 4.837, -15.038], [3.582, 10.553, -14.977], [5.602, 3.381, -14.127], [1.57, 9.133, -13.797], [5.592, 9.085, -13.724], [1.69, 3.519, -13.715], [5.636, 0.251, -13.44], [1.721, 0.487, -13.415], [5.807, 6.094, -13.403], [0.936, 6.233, -13.252], [3.318, 6.262, -12.931], [7.342, 2.284, -12.568], [3.867, 1.748, -12.583], [3.622, 10.856, -12.36], [7.198, 4.596, -11.938], [7.589, 11.463, -11.863], [4.573, 4.125, -11.791], [4.66, 7.742, -11.479], [7.171, 7.396, -11.513], [1.87, 8.124, -11.381], [0.035, 9.578, -10.445], [3.835, 9.655, -10.369], [7.677, 1.769, -10.306], [3.882, 2.321, -10.326], [3.984, 5.818, -10.228], [-0.039, 5.697, -9.966], [1.902, 2.042, -9.032], [5.827, 9.604, -9.009], [5.78, 1.931, -8.954], [1.914, 9.664, -8.96], [2.012, 5.804, -8.883], [5.779, 5.752, -8.698], [1.944, 0.052, -7.636], [5.789, 11.566, -7.606], [1.947, 7.762, -7.532], [1.934, 3.872, -7.513], [5.793, 7.771, -7.494], [5.781, 3.779, -7.447], [3.861, -0.004, -6.203], [3.846, 3.852, -6.133], [3.862, 7.753, -6.143], [0.002, 0.007, -6.216], [0.003, 3.866, -6.145], [0.008, 7.743, -6.156], [3.869, 1.935, -4.788], [3.869, 5.804, -4.788], [3.869, 9.673, -4.788], [0.0, 1.935, -4.788], [0.0, 5.804, -4.788], [0.0, 9.673, -4.788], [5.804, 9.673, -3.42], [5.804, 1.935, -3.42], [5.804, 5.804, -3.42], [1.935, 9.673, -3.42], [1.935, 1.935, -3.42], [1.935, 5.804, -3.42], [5.804, 11.608, -2.052], [5.804, 3.869, -2.052], [5.804, 7.738, -2.052], [1.935, 11.608, -2.052], [1.935, 3.869, -2.052], [1.935, 7.738, -2.052], [0.0, 7.738, -0.684], [0.0, 0.0, -0.684], [0.0, 3.869, -0.684], [3.869, 7.738, -0.684], [3.869, 0.0, -0.684], [3.869, 3.869, -0.684], [0.0, 9.673, 0.684], [0.0, 1.935, 0.684], [0.0, 5.804, 0.684], [3.869, 9.673, 0.684], [3.869, 1.935, 0.684], [3.869, 5.804, 0.684], [1.935, 5.804, 2.052], [1.935, 9.673, 2.052], [1.935, 1.935, 2.052], [5.804, 5.804, 2.052], [5.804, 9.673, 2.052], [5.804, 1.935, 2.052], [1.935, 7.738, 3.42], [1.935, 11.608, 3.42], [1.935, 3.869, 3.42], [5.804, 7.738, 3.42], [5.804, 11.608, 3.42], [5.804, 3.869, 3.42], [3.869, 3.869, 4.788], [3.869, 7.738, 4.788], [3.869, 0.0, 4.788], [7.738, 3.869, 4.788], [7.738, 7.738, 4.788], [7.738, 0.0, 4.788], [3.873, 5.803, 6.129], [3.952, 9.649, 6.188], [3.784, 1.958, 6.189], [7.742, 5.804, 6.129], [7.822, 9.649, 6.189], [7.654, 1.958, 6.189], [1.939, 5.802, 7.484], [5.808, 5.803, 7.483], [1.831, 1.988, 7.582], [5.7, 1.99, 7.581], [5.905, 9.619, 7.581], [2.037, 9.617, 7.581], [1.938, -0.002, 8.894], [5.808, -0.0, 8.894], [6.275, 7.584, 8.994], [2.407, 7.583, 8.992], [1.465, 4.024, 8.998], [5.331, 4.026, 8.996], [3.874, 11.598, 10.181], [0.003, 11.599, 10.182], [3.868, 5.799, 10.197], [-0.0, 5.799, 10.197], [7.676, 8.976, 10.592], [3.808, 8.974, 10.596], [3.942, 2.618, 10.603], [0.072, 2.618, 10.601], [1.69, 7.293, 11.285], [5.562, 7.294, 11.286], [2.187, 4.298, 11.29], [6.057, 4.296, 11.288], [5.774, 10.138, 11.69], [1.905, 10.14, 11.684], [5.843, 1.451, 11.69], [1.973, 1.449, 11.683], [7.699, 8.665, 13.074], [3.828, 8.664, 13.078], [3.913, 2.913, 13.086], [0.048, 2.915, 13.082], [0.009, 5.792, 13.111], [3.868, 5.793, 13.11], [0.001, 11.594, 13.208], [3.876, 11.598, 13.209], [5.794, 7.229, 14.453], [1.925, 7.24, 14.468], [5.82, 4.35, 14.451], [1.948, 4.351, 14.457], [1.943, 10.126, 14.571], [5.801, 10.121, 14.592], [5.812, 1.459, 14.592], [1.934, 1.457, 14.579], [3.878, 11.603, 16.037], [3.877, 5.784, 15.956], [0.003, 11.589, 16.033], [0.0, 5.784, 15.968], [3.878, 8.666, 15.991], [3.872, 2.911, 15.986], [0.001, 8.669, 15.964], [0.006, 2.913, 15.994], [5.806, 7.213, 17.417], [5.809, 1.464, 17.444], [1.959, 7.189, 17.409], [1.935, 1.462, 17.425], [5.802, 10.144, 17.461], [5.792, 4.368, 17.414], [1.958, 10.126, 17.404], [1.946, 4.368, 17.408], [3.892, 8.698, 18.864], [3.875, 2.904, 18.853], [0.008, 8.671, 18.777], [-0.022, 2.96, 18.86], [3.92, 5.782, 18.922], [3.877, 11.598, 18.905], [-0.039, 5.767, 18.913], [-0.018, 11.608, 18.853]]}}, {"contact_face": "(100)", "contact_strains_percent": [-3.6, -3.6], "area_angstrom2": 74.9, "formula": "Al50In15P44Pt57", "electron_barrier_eV": 0.8, "hole_barrier_eV": 1.46, "interface_energy_J_per_m2": 0.01, "rough_electron_barriers_at_the_semiconductors_upper_and_lower_faces_from_the_field_in_its_middle_eV": [1.09, 0.5], "k_mesh": [4, 4, 1], "largest_force_eV_per_angstrom": 0.058, "relaxation_settled": true, "thickest_mixed_layer_angstrom": 2.7, "contact_atoms": 72, "contact_atoms_over_3.6_angstrom_from_the_semiconductors": 32, "structure_from_the_learned_potential": {"lattice_angstrom": [[3.869, 7.738, 0.0], [-7.738, 3.869, 0.0], [1.204, 3.54, 40.902]], "species": ["In", "In", "Pt", "Pt", "In", "In", "Pt", "Pt", "In", "Pt", "Pt", "Pt", "Pt", "Al", "Pt", "Pt", "Pt", "Al", "Al", "Al", "Pt", "Al", "Pt", "Pt", "Pt", "Pt", "P", "P", "P", "P", "P", "Al", "Al", "Al", "Al", "Al", "P", "P", "P", "P", "P", "Al", "Al", "Al", "Al", "Al", "P", "P", "P", "P", "P", "Al", "Al", "Al", "Al", "Al", "P", "P", "P", "P", "P", "Al", "Al", "Al", "Al", "Al", "P", "P", "P", "P", "P", "Al", "Al", "Al", "Al", "Al", "P", "P", "P", "P", "P", "Al", "Al", "Al", "Al", "Al", "P", "P", "P", "P", "P", "Al", "Al", "Al", "Al", "Al", "P", "P", "P", "P", "P", "Al", "Al", "Al", "Al", "Al", "P", "P", "Pt", "Pt", "P", "Pt", "P", "Pt", "Pt", "Al", "Al", "Al", "Pt", "Al", "Pt", "Al", "Pt", "Pt", "Pt", "Pt", "Pt", "Pt", "Pt", "Pt", "In", "In", "In", "In", "In", "Pt", "Pt", "Pt", "Pt", "Pt", "Pt", "Pt", "Pt", "Pt", "Pt", "Pt", "In", "In", "In", "In", "In", "Pt", "Pt", "Pt", "Pt", "Pt", "Pt", "Pt", "Pt", "Pt", "Pt", "Pt", "Pt", "Pt", "Pt", "Pt"], "cartesian_positions_angstrom": [[-1.718, 10.039, -15.958], [-0.103, 1.317, -15.947], [3.093, 6.439, -15.928], [0.008, 4.108, -15.885], [-2.839, 4.547, -15.838], [-5.043, 7.466, -15.776], [-2.821, 1.831, -15.811], [-2.31, 7.278, -15.76], [0.404, 6.892, -15.607], [-4.036, 5.826, -13.81], [-3.138, 9.574, -13.823], [0.882, 2.487, -13.758], [1.751, 5.334, -13.668], [-1.764, 2.649, -13.631], [-1.133, 5.148, -13.524], [-0.268, 9.222, -13.378], [3.004, 7.888, -13.385], [-5.799, 3.955, -13.184], [-2.171, 7.381, -13.167], [0.559, 7.032, -12.312], [-3.52, 4.035, -11.857], [0.64, 4.083, -11.81], [-4.375, 7.884, -11.723], [-2.219, 1.411, -11.35], [-1.954, 9.26, -11.325], [-6.091, 5.701, -11.205], [-0.181, 0.396, -11.158], [-3.782, 5.96, -10.528], [-4.017, 9.863, -10.356], [-3.998, 2.454, -10.262], [0.034, 5.784, -10.269], [-1.946, 5.833, -9.0], [-2.114, 1.87, -8.899], [1.883, 5.81, -8.851], [-5.623, 5.786, -8.85], [-2.078, 9.681, -8.835], [-1.911, 3.868, -7.622], [-1.944, 7.724, -7.545], [-5.782, 7.725, -7.523], [-5.816, 3.879, -7.497], [1.931, 7.743, -7.492], [-0.019, 7.74, -6.14], [-3.838, 3.863, -6.168], [-3.86, 7.735, -6.138], [-0.004, 0.013, -6.125], [-0.004, 3.865, -6.17], [0.0, 9.673, -4.788], [-3.869, 5.804, -4.788], [-3.869, 9.673, -4.788], [0.0, 1.935, -4.788], [0.0, 5.804, -4.788], [1.935, 5.804, -3.42], [-1.935, 1.935, -3.42], [-1.935, 5.804, -3.42], [-1.935, 9.673, -3.42], [-5.804, 5.804, -3.42], [1.935, 7.738, -2.052], [-1.935, 3.869, -2.052], [-1.935, 7.738, -2.052], [-5.804, 3.869, -2.052], [1.935, 3.869, -2.052], [-3.869, 7.738, -0.684], [0.0, 0.0, -0.684], [0.0, 3.869, -0.684], [0.0, 7.738, -0.684], [-3.869, 3.869, -0.684], [-3.869, 9.673, 0.684], [0.0, 1.935, 0.684], [0.0, 5.804, 0.684], [-3.869, 1.935, 0.684], [-3.869, 5.804, 0.684], [-1.935, 5.804, 2.052], [-1.935, 9.673, 2.052], [-5.804, 5.804, 2.052], [1.935, 5.804, 2.052], [-1.935, 1.935, 2.052], [-1.935, 7.738, 3.42], [-5.804, 3.869, 3.42], [1.935, 3.869, 3.42], [1.935, 7.738, 3.42], [-1.935, 3.869, 3.42], [0.0, 3.869, 4.788], [0.0, 7.738, 4.788], [-3.869, 3.869, 4.788], [-3.869, 7.738, 4.788], [0.0, 0.0, 4.788], [0.026, 5.814, 6.162], [-3.917, 1.928, 6.178], [-3.863, 5.81, 6.144], [-3.854, 9.671, 6.165], [-0.002, 1.924, 6.146], [-1.952, 1.906, 7.492], [-1.922, 5.877, 7.503], [-5.798, 5.761, 7.512], [1.967, 5.785, 7.543], [-1.973, 9.686, 7.611], [-1.948, 3.9, 8.771], [2.005, 7.731, 8.904], [-5.809, 7.682, 8.864], [-1.967, 7.747, 9.001], [-5.775, 3.888, 8.998], [-0.077, 3.854, 10.19], [0.065, 7.811, 10.278], [0.018, 0.353, 10.38], [-3.962, 7.43, 10.38], [-3.722, 4.044, 10.294], [0.16, 5.821, 11.552], [-2.995, 1.877, 11.752], [2.454, 5.202, 11.983], [-0.534, 2.248, 11.978], [-2.91, 8.989, 12.209], [-4.151, 5.605, 12.085], [-6.064, 6.862, 12.338], [-1.569, 4.853, 12.744], [-3.568, 11.179, 12.696], [1.507, 7.423, 13.073], [-4.931, 3.156, 12.7], [-2.677, 6.709, 13.979], [0.194, 9.253, 14.109], [-0.111, 3.601, 14.344], [-2.558, 9.126, 14.516], [-6.193, 4.662, 14.647], [-5.234, 6.994, 14.541], [-3.642, 4.319, 14.54], [-0.275, 6.34, 14.64], [-0.964, 1.213, 14.63], [2.504, 5.917, 14.762], [-5.08, 2.959, 16.512], [0.568, 2.379, 16.622], [1.206, 7.804, 16.595], [-1.462, 7.837, 16.689], [-4.34, 5.662, 16.829], [-2.258, 2.834, 16.575], [-3.854, 11.118, 16.746], [0.813, 5.06, 16.797], [-4.12, 8.33, 16.801], [0.089, 9.233, 18.711], [-6.086, 4.559, 18.741], [-0.684, 3.826, 18.738], [-2.965, 6.861, 18.856], [2.42, 6.142, 18.82], [-1.08, 1.147, 18.689], [-3.353, 4.145, 18.769], [-5.706, 7.272, 18.81], [-0.291, 6.532, 18.808], [-2.589, 9.583, 18.767], [-2.214, 2.641, 20.876], [-4.533, 5.701, 20.884], [0.886, 4.958, 20.872], [-1.425, 8.069, 20.893], [-3.755, 11.157, 20.842], [1.273, 7.723, 20.864], [-4.912, 3.007, 20.877], [0.485, 2.219, 20.844], [-1.812, 5.324, 20.878], [-4.144, 8.449, 20.9], [0.096, 9.226, 23.052], [-6.095, 4.55, 22.984], [-0.657, 3.786, 22.946], [-2.954, 6.9, 22.961], [2.45, 6.128, 22.95], [-1.068, 1.09, 22.962], [-3.356, 4.155, 23.028], [-5.663, 7.259, 22.939], [-0.258, 6.511, 22.947], [-2.62, 9.605, 22.985]]}, "structure_relaxed_in_r2scan": {"lattice_angstrom": [[3.869, 7.738, 0.0], [-7.738, 3.869, 0.0], [1.233, 3.549, 40.94]], "species": ["In", "In", "Pt", "Pt", "In", "In", "Pt", "Pt", "In", "Pt", "Pt", "Pt", "Pt", "Al", "Pt", "Pt", "Pt", "Al", "Al", "Al", "Pt", "Al", "Pt", "Pt", "Pt", "Pt", "P", "P", "P", "P", "P", "Al", "Al", "Al", "Al", "Al", "P", "P", "P", "P", "P", "Al", "Al", "Al", "Al", "Al", "P", "P", "P", "P", "P", "Al", "Al", "Al", "Al", "Al", "P", "P", "P", "P", "P", "Al", "Al", "Al", "Al", "Al", "P", "P", "P", "P", "P", "Al", "Al", "Al", "Al", "Al", "P", "P", "P", "P", "P", "Al", "Al", "Al", "Al", "Al", "P", "P", "P", "P", "P", "Al", "Al", "Al", "Al", "Al", "P", "P", "P", "P", "P", "Al", "Al", "Al", "Al", "Al", "P", "P", "Pt", "Pt", "P", "Pt", "P", "Pt", "Pt", "Al", "Al", "Al", "Pt", "Al", "Pt", "Al", "Pt", "Pt", "Pt", "Pt", "Pt", "Pt", "Pt", "Pt", "In", "In", "In", "In", "In", "Pt", "Pt", "Pt", "Pt", "Pt", "Pt", "Pt", "Pt", "Pt", "Pt", "Pt", "In", "In", "In", "In", "In", "Pt", "Pt", "Pt", "Pt", "Pt", "Pt", "Pt", "Pt", "Pt", "Pt", "Pt", "Pt", "Pt", "Pt", "Pt"], "cartesian_positions_angstrom": [[-1.736, 10.026, -15.955], [-0.142, 1.308, -15.957], [3.082, 6.42, -15.917], [-0.026, 4.109, -15.887], [-2.85, 4.54, -15.846], [-5.066, 7.472, -15.805], [-2.856, 1.821, -15.788], [-2.331, 7.276, -15.744], [0.387, 6.873, -15.608], [-4.066, 5.845, -13.84], [-3.132, 9.573, -13.798], [0.852, 2.497, -13.779], [1.742, 5.302, -13.668], [-1.798, 2.653, -13.644], [-1.154, 5.139, -13.528], [-0.275, 9.184, -13.349], [2.989, 7.878, -13.399], [-5.797, 3.973, -13.182], [-2.186, 7.371, -13.135], [0.539, 6.989, -12.311], [-3.524, 4.075, -11.862], [0.598, 4.096, -11.815], [-4.395, 7.887, -11.694], [-2.22, 1.391, -11.367], [-1.936, 9.304, -11.285], [-6.134, 5.732, -11.216], [-0.186, 0.401, -11.169], [-3.767, 5.962, -10.495], [-4.003, 9.869, -10.376], [-3.958, 2.486, -10.259], [0.063, 5.795, -10.249], [-1.923, 5.821, -8.999], [-2.109, 1.873, -8.896], [1.914, 5.804, -8.848], [-5.594, 5.797, -8.858], [-2.052, 9.673, -8.831], [-1.902, 3.863, -7.613], [-1.94, 7.713, -7.54], [-5.772, 7.727, -7.518], [-5.808, 3.878, -7.508], [1.934, 7.74, -7.49], [-0.014, 7.741, -6.146], [-3.833, 3.862, -6.177], [-3.854, 7.734, -6.142], [0.003, 0.013, -6.135], [0.002, 3.867, -6.176], [0.0, 9.673, -4.788], [-3.869, 5.804, -4.788], [-3.869, 9.673, -4.788], [0.0, 1.935, -4.788], [0.0, 5.804, -4.788], [1.935, 5.804, -3.42], [-1.935, 1.935, -3.42], [-1.935, 5.804, -3.42], [-1.935, 9.673, -3.42], [-5.804, 5.804, -3.42], [1.935, 7.738, -2.052], [-1.935, 3.869, -2.052], [-1.935, 7.738, -2.052], [-5.804, 3.869, -2.052], [1.935, 3.869, -2.052], [-3.869, 7.738, -0.684], [0.0, 0.0, -0.684], [0.0, 3.869, -0.684], [0.0, 7.738, -0.684], [-3.869, 3.869, -0.684], [-3.869, 9.673, 0.684], [0.0, 1.935, 0.684], [0.0, 5.804, 0.684], [-3.869, 1.935, 0.684], [-3.869, 5.804, 0.684], [-1.935, 5.804, 2.052], [-1.935, 9.673, 2.052], [-5.804, 5.804, 2.052], [1.935, 5.804, 2.052], [-1.935, 1.935, 2.052], [-1.935, 7.738, 3.42], [-5.804, 3.869, 3.42], [1.935, 3.869, 3.42], [1.935, 7.738, 3.42], [-1.935, 3.869, 3.42], [0.0, 3.869, 4.788], [0.0, 7.738, 4.788], [-3.869, 3.869, 4.788], [-3.869, 7.738, 4.788], [0.0, 0.0, 4.788], [0.022, 5.815, 6.159], [-3.923, 1.928, 6.174], [-3.866, 5.81, 6.138], [-3.857, 9.673, 6.163], [-0.004, 1.924, 6.143], [-1.959, 1.91, 7.485], [-1.927, 5.878, 7.501], [-5.798, 5.761, 7.509], [1.961, 5.784, 7.543], [-1.976, 9.686, 7.614], [-1.96, 3.898, 8.766], [1.994, 7.742, 8.891], [-5.822, 7.682, 8.851], [-1.985, 7.742, 9.004], [-5.776, 3.89, 9.002], [-0.087, 3.869, 10.176], [0.056, 7.81, 10.263], [0.0, 0.353, 10.364], [-3.986, 7.444, 10.383], [-3.714, 4.066, 10.303], [0.172, 5.824, 11.537], [-2.98, 1.833, 11.751], [2.46, 5.191, 11.981], [-0.563, 2.264, 11.959], [-2.872, 8.989, 12.166], [-4.198, 5.613, 12.078], [-6.089, 6.878, 12.336], [-1.58, 4.875, 12.715], [-3.531, 11.172, 12.652], [1.542, 7.41, 13.026], [-4.893, 3.122, 12.745], [-2.682, 6.71, 13.961], [0.216, 9.209, 14.126], [-0.133, 3.613, 14.339], [-2.548, 9.134, 14.492], [-6.175, 4.672, 14.611], [-5.252, 7.004, 14.523], [-3.587, 4.327, 14.547], [-0.257, 6.337, 14.621], [-0.947, 1.203, 14.601], [2.522, 5.956, 14.778], [-5.08, 2.966, 16.473], [0.571, 2.406, 16.602], [1.204, 7.818, 16.55], [-1.462, 7.838, 16.683], [-4.357, 5.663, 16.826], [-2.244, 2.838, 16.563], [-3.844, 11.125, 16.751], [0.833, 5.072, 16.79], [-4.111, 8.322, 16.786], [0.093, 9.235, 18.69], [-6.08, 4.56, 18.74], [-0.675, 3.823, 18.734], [-2.966, 6.873, 18.871], [2.426, 6.15, 18.837], [-1.073, 1.139, 18.674], [-3.346, 4.141, 18.745], [-5.697, 7.282, 18.819], [-0.283, 6.538, 18.795], [-2.588, 9.595, 18.773], [-2.201, 2.633, 20.889], [-4.533, 5.7, 20.907], [0.878, 4.96, 20.9], [-1.42, 8.07, 20.913], [-3.743, 11.156, 20.876], [1.277, 7.727, 20.864], [-4.89, 3.002, 20.866], [0.493, 2.216, 20.84], [-1.824, 5.317, 20.88], [-4.15, 8.453, 20.931], [0.111, 9.236, 23.067], [-6.069, 4.543, 22.999], [-0.664, 3.782, 22.964], [-2.95, 6.908, 22.986], [2.441, 6.124, 22.99], [-1.048, 1.084, 22.976], [-3.344, 4.151, 23.058], [-5.669, 7.247, 22.968], [-0.259, 6.516, 22.969], [-2.614, 9.614, 23.019]]}}, {"contact_face": "(110)", "contact_strains_percent": [2.2, -3.6], "area_angstrom2": 89.8, "formula": "Al61In16P54Pt59", "electron_barrier_eV": 0.75, "hole_barrier_eV": 1.5, "interface_energy_J_per_m2": 0.4, "rough_electron_barriers_at_the_semiconductors_upper_and_lower_faces_from_the_field_in_its_middle_eV": [0.69, 0.81], "k_mesh": [6, 2, 1], "largest_force_eV_per_angstrom": 0.063, "relaxation_settled": true, "thickest_mixed_layer_angstrom": 1.1, "contact_atoms": 75, "contact_atoms_over_3.6_angstrom_from_the_semiconductors": 42, "structure_from_the_learned_potential": {"lattice_angstrom": [[3.869, 3.869, 0.0], [-11.608, 11.608, 0.0], [0.87, -4.438, 39.368]], "species": ["Pt", "Pt", "Pt", "Pt", "Pt", "Pt", "Pt", "Pt", "Pt", "In", "Pt", "In", "Pt", "Pt", "In", "In", "Pt", "Pt", "Pt", "Pt", "Pt", "Pt", "Pt", "Pt", "Al", "Al", "Al", "Pt", "Al", "Pt", "Al", "Al", "P", "P", "P", "P", "P", "P", "Al", "Al", "Al", "Al", "Al", "Al", "P", "P", "P", "P", "P", "P", "Al", "Al", "Al", "Al", "Al", "Al", "P", "P", "P", "P", "P", "P", "Al", "Al", "Al", "Al", "Al", "Al", "P", "P", "P", "P", "P", "P", "Al", "Al", "Al", "Al", "Al", "Al", "P", "P", "P", "P", "P", "P", "Al", "Al", "Al", "Al", "Al", "Al", "P", "P", "P", "P", "P", "P", "Al", "Al", "Al", "Al", "Al", "Al", "P", "P", "P", "P", "P", "P", "Al", "Al", "Al", "Al", "Al", "Al", "P", "P", "P", "P", "P", "P", "Al", "Al", "Al", "Al", "Al", "Al", "P", "P", "P", "P", "P", "P", "Pt", "Al", "Al", "Al", "Al", "Al", "Al", "Al", "Pt", "Pt", "Pt", "Pt", "Pt", "Pt", "Pt", "Pt", "In", "In", "In", "Pt", "Pt", "Pt", "Pt", "In", "Pt", "Pt", "Pt", "Pt", "Pt", "Pt", "Pt", "Pt", "In", "In", "In", "In", "Pt", "Pt", "Pt", "Pt", "Pt", "Pt", "Pt", "Pt", "Pt", "Pt", "Pt", "Pt", "In", "In", "In", "In", "Pt", "Pt", "Pt", "Pt"], "cartesian_positions_angstrom": [[-1.472, 3.191, -16.218], [-10.233, 11.899, -16.166], [-2.465, 8.037, -16.168], [-4.382, 6.112, -16.161], [0.456, 5.119, -16.181], [-5.395, 10.911, -16.074], [-7.343, 8.969, -16.066], [-8.311, 13.842, -16.072], [-2.968, 10.384, -14.776], [-7.815, 11.373, -14.746], [2.878, 4.702, -14.772], [-1.935, 5.637, -14.765], [-0.003, 7.58, -14.755], [-5.922, 13.308, -14.636], [0.986, 2.721, -14.584], [-5.028, 8.669, -14.491], [-10.11, 11.898, -13.319], [-1.472, 3.209, -13.331], [-2.324, 8.078, -13.278], [-4.472, 6.28, -13.299], [0.554, 5.154, -13.249], [-7.576, 8.656, -13.164], [-8.239, 14.007, -13.04], [-6.037, 11.109, -12.658], [-2.888, 10.402, -12.302], [-0.865, 0.904, -12.29], [-0.017, 7.582, -12.131], [-2.102, 5.54, -11.914], [-8.261, 11.816, -11.713], [-9.468, 9.701, -11.303], [-3.681, 7.582, -11.334], [-0.232, 3.915, -11.309], [-7.104, 9.662, -11.137], [-7.935, 13.846, -10.604], [-0.063, 1.883, -10.235], [-3.719, 9.64, -10.224], [-0.046, 5.991, -10.161], [-3.745, 5.623, -10.072], [-5.773, 9.675, -9.089], [-9.67, 13.528, -8.978], [-5.959, 13.594, -8.973], [1.919, 5.815, -8.839], [-5.731, 5.739, -8.823], [-1.881, 5.82, -8.702], [-5.856, 11.613, -7.655], [-5.811, 7.786, -7.602], [-9.657, 11.607, -7.57], [1.931, 3.827, -7.548], [-1.902, 3.84, -7.438], [-1.926, 7.761, -7.394], [-3.891, 11.61, -6.209], [-7.734, 11.603, -6.169], [-3.842, 3.87, -6.104], [-3.908, 7.75, -6.14], [-0.001, 0.003, -6.168], [0.034, 3.86, -6.124], [-7.738, 9.673, -4.788], [-7.738, 13.542, -4.788], [-3.869, 5.804, -4.788], [-3.869, 9.673, -4.788], [0.0, 1.935, -4.788], [0.0, 5.804, -4.788], [-1.935, 9.673, -3.42], [-5.804, 9.673, -3.42], [1.935, 5.804, -3.42], [-1.935, 5.804, -3.42], [-5.804, 13.542, -3.42], [-9.673, 13.542, -3.42], [-5.804, 7.738, -2.052], [-5.804, 11.608, -2.052], [-1.935, 3.869, -2.052], [-1.935, 7.738, -2.052], [-9.673, 11.608, -2.052], [1.935, 3.869, -2.052], [-3.869, 3.869, -0.684], [-3.869, 7.738, -0.684], [0.0, 0.0, -0.684], [0.0, 3.869, -0.684], [-7.738, 7.738, -0.684], [-7.738, 11.608, -0.684], [-3.869, 5.804, 0.684], [-3.869, 9.673, 0.684], [0.0, 1.935, 0.684], [0.0, 5.804, 0.684], [-7.738, 9.673, 0.684], [-7.738, 13.542, 0.684], [1.935, 5.804, 2.052], [-1.935, 5.804, 2.052], [-5.804, 13.542, 2.052], [1.935, 1.935, 2.052], [-5.804, 5.804, 2.052], [-5.804, 9.673, 2.052], [-1.935, 3.869, 3.42], [-1.935, 7.738, 3.42], [-9.673, 11.608, 3.42], [1.935, 3.869, 3.42], [-5.804, 7.738, 3.42], [-5.804, 11.608, 3.42], [0.0, 0.0, 4.788], [0.0, 3.869, 4.788], [-7.738, 7.738, 4.788], [-7.738, 11.608, 4.788], [-3.869, 3.869, 4.788], [-3.869, 7.738, 4.788], [-0.0, 1.928, 6.159], [0.004, 5.802, 6.161], [-7.741, 9.672, 6.156], [-7.74, 13.547, 6.162], [-3.881, 5.806, 6.164], [-3.855, 9.673, 6.161], [-5.797, 9.693, 7.502], [-1.941, 5.79, 7.514], [-5.805, 13.545, 7.526], [1.931, 1.933, 7.53], [1.943, 5.787, 7.532], [-5.804, 5.804, 7.548], [-5.834, 7.781, 8.891], [-1.94, 3.864, 8.892], [-9.634, 11.602, 8.904], [-5.825, 11.607, 8.904], [-1.906, 7.707, 8.916], [1.896, 3.857, 8.919], [-3.878, 7.712, 10.183], [-7.728, 15.449, 10.213], [-7.787, 7.874, 10.28], [0.035, 7.62, 10.31], [-0.047, 3.914, 10.318], [-7.725, 11.617, 10.344], [-0.046, 1.92, 11.529], [-7.601, 13.573, 11.654], [-3.797, 5.647, 11.662], [-3.608, 9.862, 11.645], [-0.008, 5.766, 11.812], [-7.866, 9.727, 11.812], [-4.224, 7.807, 12.594], [-9.669, 13.385, 12.722], [-5.684, 9.922, 12.773], [-1.992, 5.984, 13.202], [-6.007, 13.74, 13.531], [-3.981, 4.187, 13.608], [-6.502, 7.014, 13.578], [-0.994, 1.341, 13.614], [0.48, 5.66, 14.165], [-7.442, 9.28, 14.379], [-1.649, 3.864, 14.582], [-2.369, 8.182, 14.604], [-8.471, 14.386, 14.586], [-5.523, 11.37, 14.661], [-10.317, 12.226, 14.685], [-4.425, 6.387, 14.832], [0.774, 3.214, 15.934], [-7.901, 11.809, 15.911], [-4.986, 8.898, 16.006], [-3.071, 10.793, 16.029], [-1.158, 1.294, 16.067], [-9.852, 9.878, 16.09], [-3.967, 4.026, 16.217], [-2.015, 5.993, 16.271], [-7.389, 9.406, 17.406], [-2.596, 8.441, 17.552], [0.374, 5.505, 17.553], [-8.406, 14.24, 17.477], [-5.455, 11.333, 17.516], [-10.328, 12.315, 17.513], [-1.578, 3.581, 17.587], [-4.523, 6.49, 17.605], [-6.939, 6.993, 18.949], [-9.814, 9.875, 18.924], [-1.096, 1.16, 18.959], [-4.033, 4.085, 19.034], [-5.004, 8.918, 18.933], [-7.888, 11.805, 18.848], [0.833, 3.1, 18.922], [-2.089, 6.02, 19.013], [-2.6, 8.446, 20.422], [-5.477, 11.325, 20.359], [-8.347, 14.216, 20.32], [0.34, 5.526, 20.385], [-4.534, 6.508, 20.425], [-7.408, 9.391, 20.352], [-10.285, 12.287, 20.353], [-1.597, 3.59, 20.396], [-5.014, 8.919, 21.846], [-7.874, 11.802, 21.73], [0.836, 3.106, 21.768], [-2.102, 6.019, 21.793], [-6.937, 6.985, 21.825], [-9.806, 9.875, 21.805], [-1.099, 1.17, 21.782], [-4.037, 4.078, 21.884]]}, "structure_relaxed_in_r2scan": {"lattice_angstrom": [[3.869, 3.869, 0.0], [-11.608, 11.608, 0.0], [0.852, -4.445, 39.281]], "species": ["Pt", "Pt", "Pt", "Pt", "Pt", "Pt", "Pt", "Pt", "Pt", "In", "Pt", "In", "Pt", "Pt", "In", "In", "Pt", "Pt", "Pt", "Pt", "Pt", "Pt", "Pt", "Pt", "Al", "Al", "Al", "Pt", "Al", "Pt", "Al", "Al", "P", "P", "P", "P", "P", "P", "Al", "Al", "Al", "Al", "Al", "Al", "P", "P", "P", "P", "P", "P", "Al", "Al", "Al", "Al", "Al", "Al", "P", "P", "P", "P", "P", "P", "Al", "Al", "Al", "Al", "Al", "Al", "P", "P", "P", "P", "P", "P", "Al", "Al", "Al", "Al", "Al", "Al", "P", "P", "P", "P", "P", "P", "Al", "Al", "Al", "Al", "Al", "Al", "P", "P", "P", "P", "P", "P", "Al", "Al", "Al", "Al", "Al", "Al", "P", "P", "P", "P", "P", "P", "Al", "Al", "Al", "Al", "Al", "Al", "P", "P", "P", "P", "P", "P", "Al", "Al", "Al", "Al", "Al", "Al", "P", "P", "P", "P", "P", "P", "Pt", "Al", "Al", "Al", "Al", "Al", "Al", "Al", "Pt", "Pt", "Pt", "Pt", "Pt", "Pt", "Pt", "Pt", "In", "In", "In", "Pt", "Pt", "Pt", "Pt", "In", "Pt", "Pt", "Pt", "Pt", "Pt", "Pt", "Pt", "Pt", "In", "In", "In", "In", "Pt", "Pt", "Pt", "Pt", "Pt", "Pt", "Pt", "Pt", "Pt", "Pt", "Pt", "Pt", "In", "In", "In", "In", "Pt", "Pt", "Pt", "Pt"], "cartesian_positions_angstrom": [[-1.479, 3.193, -16.25], [-10.231, 11.902, -16.153], [-2.458, 8.051, -16.178], [-4.343, 6.078, -16.203], [0.45, 5.134, -16.175], [-5.345, 10.893, -16.056], [-7.32, 8.962, -16.032], [-8.282, 13.815, -15.962], [-2.917, 10.391, -14.742], [-7.77, 11.35, -14.704], [2.873, 4.716, -14.786], [-1.936, 5.641, -14.773], [0.004, 7.58, -14.802], [-5.869, 13.276, -14.611], [0.98, 2.722, -14.581], [-4.944, 8.616, -14.543], [-10.111, 11.871, -13.357], [-1.48, 3.195, -13.336], [-2.278, 8.058, -13.261], [-4.419, 6.256, -13.294], [0.534, 5.137, -13.269], [-7.528, 8.655, -13.136], [-8.27, 14.019, -13.034], [-6.064, 11.179, -12.551], [-2.821, 10.384, -12.277], [-0.858, 0.927, -12.301], [0.01, 7.501, -12.166], [-2.122, 5.483, -11.854], [-8.31, 11.86, -11.717], [-9.419, 9.703, -11.269], [-3.668, 7.615, -11.343], [-0.209, 3.887, -11.324], [-7.086, 9.671, -11.131], [-7.947, 13.888, -10.614], [-0.045, 1.862, -10.228], [-3.737, 9.673, -10.222], [-0.043, 5.991, -10.164], [-3.747, 5.682, -10.06], [-5.774, 9.664, -9.069], [-9.657, 13.527, -8.992], [-5.969, 13.598, -8.954], [1.928, 5.811, -8.86], [-5.744, 5.725, -8.842], [-1.873, 5.832, -8.707], [-5.855, 11.608, -7.644], [-5.814, 7.766, -7.598], [-9.657, 11.616, -7.561], [1.932, 3.829, -7.551], [-1.901, 3.839, -7.451], [-1.93, 7.763, -7.386], [-3.892, 11.61, -6.211], [-7.734, 11.602, -6.17], [-3.838, 3.871, -6.113], [-3.917, 7.748, -6.145], [-0.002, 0.004, -6.176], [0.036, 3.858, -6.138], [-7.738, 9.673, -4.788], [-7.738, 13.542, -4.788], [-3.869, 5.804, -4.788], [-3.869, 9.673, -4.788], [0.0, 1.935, -4.788], [0.0, 5.804, -4.788], [-1.935, 9.673, -3.42], [-5.804, 9.673, -3.42], [1.935, 5.804, -3.42], [-1.935, 5.804, -3.42], [-5.804, 13.542, -3.42], [-9.673, 13.542, -3.42], [-5.804, 7.738, -2.052], [-5.804, 11.608, -2.052], [-1.935, 3.869, -2.052], [-1.935, 7.738, -2.052], [-9.673, 11.608, -2.052], [1.935, 3.869, -2.052], [-3.869, 3.869, -0.684], [-3.869, 7.738, -0.684], [0.0, 0.0, -0.684], [0.0, 3.869, -0.684], [-7.738, 7.738, -0.684], [-7.738, 11.608, -0.684], [-3.869, 5.804, 0.684], [-3.869, 9.673, 0.684], [0.0, 1.935, 0.684], [0.0, 5.804, 0.684], [-7.738, 9.673, 0.684], [-7.738, 13.542, 0.684], [1.935, 5.804, 2.052], [-1.935, 5.804, 2.052], [-5.804, 13.542, 2.052], [1.935, 1.935, 2.052], [-5.804, 5.804, 2.052], [-5.804, 9.673, 2.052], [-1.935, 3.869, 3.42], [-1.935, 7.738, 3.42], [-9.673, 11.608, 3.42], [1.935, 3.869, 3.42], [-5.804, 7.738, 3.42], [-5.804, 11.608, 3.42], [0.0, 0.0, 4.788], [0.0, 3.869, 4.788], [-7.738, 7.738, 4.788], [-7.738, 11.608, 4.788], [-3.869, 3.869, 4.788], [-3.869, 7.738, 4.788], [-0.0, 1.931, 6.162], [0.003, 5.804, 6.166], [-7.742, 9.676, 6.163], [-7.736, 13.55, 6.166], [-3.881, 5.811, 6.166], [-3.863, 9.674, 6.17], [-5.804, 9.711, 7.528], [-1.942, 5.802, 7.525], [-5.803, 13.563, 7.546], [1.932, 1.936, 7.536], [1.941, 5.807, 7.545], [-5.806, 5.812, 7.557], [-5.844, 7.784, 8.894], [-1.959, 3.889, 8.913], [-9.625, 11.619, 8.93], [-5.839, 11.638, 8.937], [-1.88, 7.717, 8.932], [1.904, 3.865, 8.906], [-3.866, 7.723, 10.169], [-7.736, 15.461, 10.221], [-7.788, 7.894, 10.304], [0.034, 7.624, 10.377], [-0.038, 3.938, 10.299], [-7.731, 11.66, 10.405], [-0.088, 1.942, 11.484], [-7.606, 13.633, 11.728], [-3.772, 5.686, 11.746], [-3.608, 9.831, 11.59], [0.093, 5.739, 11.831], [-7.871, 9.755, 11.832], [-4.39, 7.844, 12.533], [-9.738, 13.361, 12.676], [-5.682, 10.046, 12.739], [-1.887, 5.844, 13.171], [-5.948, 13.726, 13.554], [-3.941, 4.066, 13.614], [-6.717, 7.024, 13.62], [-0.967, 1.378, 13.601], [0.484, 5.526, 14.236], [-7.392, 9.385, 14.356], [-1.658, 3.768, 14.572], [-2.386, 8.035, 14.451], [-8.419, 14.375, 14.436], [-5.416, 11.403, 14.651], [-10.26, 12.205, 14.65], [-4.546, 6.323, 14.688], [0.833, 3.148, 15.879], [-7.85, 11.824, 15.882], [-4.951, 8.875, 15.942], [-3.052, 10.783, 16.065], [-1.091, 1.246, 16.046], [-9.81, 9.88, 16.105], [-4.022, 4.024, 16.153], [-2.088, 5.974, 16.202], [-7.336, 9.417, 17.302], [-2.603, 8.448, 17.5], [0.336, 5.452, 17.356], [-8.389, 14.215, 17.375], [-5.417, 11.344, 17.512], [-10.301, 12.272, 17.492], [-1.625, 3.538, 17.507], [-4.535, 6.49, 17.517], [-6.939, 6.989, 18.941], [-9.784, 9.849, 18.918], [-1.115, 1.139, 18.884], [-4.048, 4.069, 18.959], [-5.0, 8.907, 18.887], [-7.862, 11.78, 18.793], [0.813, 3.083, 18.811], [-2.112, 6.007, 18.922], [-2.588, 8.416, 20.378], [-5.464, 11.302, 20.34], [-8.353, 14.21, 20.211], [0.324, 5.533, 20.245], [-4.548, 6.509, 20.337], [-7.387, 9.372, 20.32], [-10.274, 12.272, 20.288], [-1.596, 3.585, 20.299], [-5.008, 8.895, 21.804], [-7.872, 11.793, 21.661], [0.83, 3.107, 21.645], [-2.092, 6.003, 21.719], [-6.931, 6.967, 21.795], [-9.792, 9.874, 21.766], [-1.098, 1.174, 21.678], [-4.036, 4.071, 21.796]]}}], "notes_on_the_results": {"notes": ["in 2 of its 4 cells the two crystals have mixed, so the interface isn't abrupt: the barrier there is that of the mixed layer found, and not of the contact's own crystal and face, and the interface energy includes the heat of that reaction, as far as this thin cell and short search let it go", "the search could add or remove atoms at the chemical potentials given, as if from a reservoir, and the interface energy includes what that gained; had the two crystals been their only source, with pure elements left over, the same cells would give 0.93 J/m², or less if those elements reacted in turn"]}, "run_times": ["structure search with the learned potential PET-MAD, 4 runs (128 to 190 atoms): 567 to 864 s each on 16 vCPUs (AMD EPYC, Intel Xeon).", "r²SCAN relaxation in our DFT code, 4 runs (128 to 190 atoms): 107 to 410 s each on 16 vCPUs (AMD EPYC).", "r²SCAN single point in our DFT code (128 atoms): 433 s on 16 vCPUs (AMD EPYC).", "r²SCAN single point in our DFT code, 3 runs (166 to 190 atoms): 122 to 438 s each on 16 vCPUs (AMD EPYC)."]}